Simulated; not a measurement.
{"formula": "YCoH4", "space_group": "Cmcm", "property": "electric field gradients and quadrupole couplings", "method": {"name": "r²SCAN", "program": "dft", "known_error": "In our tests on 74 crystals, none a known magnet or with a U, 83 quadrupole couplings lay typically 10% from the measured ones, but small ones can be far off, and in four salts with nearly degenerate d orbitals Fe's Mössbauer splittings were mostly 1.6 to 3 times too large."}, "notes": ["The gradients are for atoms at rest. Vzz is the tensor's principal value of largest size. A coupling is the size of eQVzz/h, for the isotope's tabulated quadrupole moment Q (Stone, IAEA, INDC(NDS)-0833, 2021). A site's number counts its element's sites in the structure's order.", "The gradients are those of the magnetic state, whose order, uneven filling of the orbitals or slight distortion can give a site a gradient or an asymmetry that the structure's symmetry forbids. Where it makes a site's atoms differ, the largest is given. An NQR line leaves out the hyperfine field of that order, which would split it.", "Our tests had no ²H.", "The remaining notes are on the crystal's structure and ground state.", "A non-collinear magnetic order, of which none was calculated, may be lower.", "r²SCAN can choose the wrong magnetic order, or give one to a crystal that really has none."], "caution": "The crystal's structure or ground state is in some doubt; see the notes after the results.", "values": {"sites": {"Y": {"Vzz_1e21_V_per_m2": 4.42, "asymmetry": 0.01}, "Co": {"Vzz_1e21_V_per_m2": 5.34, "asymmetry": 0.01, "Vzz_axis": "along a (towards a neighbouring H)", "isotope": "59Co", "quadrupole_coupling_size_MHz": 54.3, "highest_NQR_line_MHz": 11.6}, "H1": {"Vzz_1e21_V_per_m2": 1.37, "asymmetry": 0.01, "isotope": "2H", "quadrupole_coupling_size_MHz": 0.095, "highest_NQR_line_MHz": 0.071}, "H2": {"Vzz_1e21_V_per_m2": 0.52, "asymmetry": 0.64, "isotope": "2H", "quadrupole_coupling_size_MHz": 0.036, "highest_NQR_line_MHz": 0.033}, "H3": {"Vzz_1e21_V_per_m2": 0.44, "asymmetry": 0.13, "isotope": "2H", "quadrupole_coupling_size_MHz": 0.031, "highest_NQR_line_MHz": 0.024}}}, "structure": {"cell": {"a": 3.582, "b": 11.611, "c": 4.742}, "sites": [["Y", "4c", 0, 0.3663, 0.25], ["Co", "4c", 0, 0.0965, 0.25], ["H", "4a", 0, 0, 0], ["H", "4c", 0, 0.5918, 0.25], ["H", "8f", 0, 0.193, 0.0007]], "relaxed_in": "r²SCAN", "starting_structure": "a calculated one from the Alexandria database"}, "ground_state": {"method": "r²SCAN", "program": "dft", "energy_above_hull_meV_per_atom": 0, "magnetic_order": "antiferromagnetic"}, "notes_on_the_results": {"notes": ["By Löwdin's projections, Co's d orbitals hold 7.95 electrons, and dxy + dx²−y² − (dxz + dyz)/2 − dz² is +0.02, with z along the axis of Vzz. These counts move charge from anions to cations, so they compare only between sites with like neighbours, and to about 0.03 electron. A positive imbalance makes Vzz more positive, but uneven p orbitals, which aren't counted, often outweigh it.", "The remaining notes are on the crystal's structure and ground state.", "Calculated moments can open a gap as narrow as this crystal's in one that is really a metal, as r²SCAN's do in TaSe₂, though a real gap may also be wider."]}, "run_times": {"this_property": ["r²SCAN single point with electric field gradients (24 atoms, 200 k-points, spin-polarised): 16 s on 16 vCPUs (Intel Xeon).", "r²SCAN single point (24 atoms, 200 k-points, spin-polarised): 40 s on 16 vCPUs (Intel Xeon).", "Together these used 15 vCPU-minutes."]}}